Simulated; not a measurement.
{"formula": "Ni3CuGe2", "space_group": "Imma", "property": "plasma frequency and Fermi velocity", "method": {"name": "r²SCAN", "program": "The DFT code and BoltzTraP2 26.3.1", "known_error": "In our tests on 28 metals, its plasma frequencies missed the measured ones by 13% in the median and were mostly too high, most of all in the magnets Fe and FeSn, at 1.7 and 2.6 times the measured."}, "notes": ["BoltzTraP2 interpolated the bands from 4703 irreducible k-points. The sums over the Fermi surface are at 300 K, without spin–orbit coupling. The plasma frequency is Drude's, unscreened. All electrons are taken to have one mean free path λ, which isn't calculated. Correlations that make electrons heavier are left out."], "structure": {"cell": {"a": 3.895, "b": 6.331, "c": 11.551}, "sites": [["Ni", "4a", 0, 0, 0], ["Ni", "8h", 0, 0.0417, 0.3406], ["Cu", "4e", 0, 0.25, 0.8198], ["Ge", "4e", 0, 0.25, 0.1595], ["Ge", "4e", 0, 0.25, 0.5333]], "relaxed_in": "r²SCAN", "starting_structure": "a calculated one from the Alexandria database"}, "values": {"plasma_frequency_eV": 4.71, "rms_fermi_velocity_1e5_m_per_s": 4.74, "resistivity_times_mean_free_path_1e-16_ohm_m2": 11.2, "lowest_plasma_frequency_eV": 4.37, "highest_plasma_frequency_eV": 5.18, "resistivity_times_mean_free_path_along_best_axis_1e-16_ohm_m2": 9.5, "resistivity_times_mean_free_path_along_worst_axis_1e-16_ohm_m2": 12.8}, "ground_state": {"method": "r²SCAN", "program": "dft", "energy_above_hull_meV_per_atom": 111, "magnetic_order": "none"}, "notes_on_the_results": {"notes": ["The plasma frequency is 5.18 eV along a, 4.55 along b and 4.37 along c, with a root mean square of 4.71. On their own k-mesh, these sums have 0.45 states per eV and atom at the Fermi level.", "The resistivity times λ is 9.50 × 10⁻¹⁶ Ω m² along a, 12.0 along c and 12.8 along b, with a harmonic mean of 11.2."]}, "run_times": {"this_property": ["r²SCAN single point with band energies, 14 runs (12 atoms, 320 k-points): from 15 s (bands at 93 k-points) to 46 s (bands at 940 k-points) on 16 vCPUs, summing to 7.3 min.", "BoltzTraP2, band interpolation and Boltzmann transport, 4 runs (12 atoms, 6 bands): from 6 s (93 irreducible k-points) to 22 s (1,737 irreducible k-points) on 4 vCPUs (Intel Xeon), summing to 45 s.", "BoltzTraP2, band interpolation and Boltzmann transport (12 atoms, 6 bands, 4,703 irreducible k-points): 67 s on 32 vCPUs (Intel Xeon).", "Together these used 2.6 vCPU-hours."]}}